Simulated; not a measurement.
{"formula": "TaNi2Ru", "space_group": "P4/mmm", "property": "relaxed structure and formation energy", "method": {"name": "r²SCAN", "program": "dft", "known_error": "On magnetic metals in our tests, it missed measured formation enthalpies by 0.08 eV per atom and volumes by 2% on average. Its competing phases and elements may have used one too. Put on one zero, their energies agreed within 0.13 meV per atom in nine of ten, but about one magnetic run in fifty ended in another state."}, "notes": ["A learned potential took the relaxation's first steps, and DFT finished it. No distortion of lower symmetry was looked for, except any that an order of spins or orbitals brings, so the crystal may be unstable against one.", "The values with spin–orbit coupling rest on a further run, with no atom moved and the spins started along c. All the others leave it out.", "The hull is built from a list of measured and predicted phases of these elements, in the same method. Most of those were relaxed by a learned potential and then loosely by DFT, which in a few left the potential's cell as it was.", "In our tests the cohesive energies of 22 transition metals missed by 0.4 eV per atom on average, and a compound carries its elements' errors in proportion.", "The states at the Fermi level are averaged over about 0.1 eV.", "The formation energy is relative to bcc Ta, ferromagnetic fcc Ni and hcp Ru.", "Our list of phases has no other structure of this formula, so none was compared."], "caution": "Some of these results are doubtful; see the notes after them.", "values": {"formation_energy_eV_per_atom": -0.321, "energy_above_hull_meV_per_atom": 0, "cohesive_energy_eV_per_atom": 6.21, "band_gap_eV": 0.0, "states_at_fermi_level_per_eV_per_atom": 0.64, "unenhanced_sommerfeld_coefficient_mJ_per_K2_per_mol_of_atoms": 1.52, "density_g_per_cm3": 12.87, "volume_Å3_per_atom": 12.88, "magnetic_order": "ferromagnetic", "kind_of_order_is_decided_in_this_method": false, "net_moment_μB_per_formula_unit": 0.54, "formation_energy_with_spin_orbit_eV_per_atom": -0.324, "band_gap_with_spin_orbit_eV": 0.0, "states_at_fermi_level_with_spin_orbit_per_eV_per_atom": 0.65, "dimensions_of_bonding": 3, "is_polar": false, "nearest_neighbours_Å": {"Ni–Ni": 2.59, "Ta–Ru": 2.59}, "neighbours": {"Ta": "4 Ru at 2.59 Å and 8 Ni at 2.65 Å [cuboctahedron]", "Ni": "4 Ni at 2.59 Å, 4 Ta at 2.65 Å and 4 Ru at 2.65 Å [cuboctahedron]", "Ru": "4 Ta at 2.59 Å and 8 Ni at 2.65 Å [cuboctahedron]"}, "shortest_distances_of_other_pairs_Å": {"Ta–Ta": 3.67, "Ru–Ru": 3.67}, "lowest_mixture_of_other_formulas": [{"formula": "TaNi3", "space_group": "I4/mmm", "share_of_atoms": 0.667, "formation_energy_eV_per_atom": -0.341, "structure_is_from": "the Materials Project"}, {"formula": "Ta3Ru5", "space_group": "Pbam", "share_of_atoms": 0.222, "formation_energy_eV_per_atom": -0.401, "structure_is_by_analogy": true}, {"formula": "Ru", "share_of_atoms": 0.111}], "energy_above_that_mixture_meV_per_atom": -5}, "structure": {"cell": {"a": 3.67, "c": 3.826}, "sites": [["Ta", "1a", 0, 0, 0], ["Ni", "2e", 0, 0.5, 0.5], ["Ru", "1c", 0.5, 0.5, 0]], "relaxed_in": "r²SCAN", "before_relaxation": {"source": "a calculated one, made by putting other elements into a structure from the Materials Project or the Crystallography Open Database and relaxing it with the learned potential PET-OMat", "space_group": "P4/mmm", "cell": {"a": 3.717, "c": 3.813}, "sites": [["Ta", "1a", 0, 0, 0], ["Ni", "2e", 0, 0.5, 0.5], ["Ru", "1c", 0.5, 0.5, 0]]}}, "notes_on_the_results": {"notes": ["The relaxed crystal is itself among the listed phases, one from Alexandria.", "The magnetic order is undecided, since the lowest states are too close to rank with confidence. DFT often gives a metal weak moments that the real one lacks, so this one's may not be real."]}, "run_times": {"relaxation_and_ground_state": ["r²SCAN single point (4 atoms, 180 k-points, spin-polarised): 16 s on 4 vCPUs (AMD EPYC).", "r²SCAN relaxation, 2 runs (4 atoms, 686 k-points, 6 steps): 15 s and 17 s (spin-polarised) on 4 vCPUs (AMD EPYC).", "r²SCAN relaxation, 2 runs (4 atoms, 3,888 k-points): 10 s (6 steps) and 21 s (spin-polarised, 4 steps) on 16 vCPUs (AMD EPYC).", "r²SCAN single point, 8 runs (light settings): from 7 s (4 atoms, 588 k-points) to 30 s (8 atoms, 300 k-points, spin-polarised) on 4 vCPUs (AMD EPYC), summing to 2.0 min.", "r²SCAN single point with band energies (4 atoms, 3,888 k-points, bands at 356 k-points, spin-polarised): 13 s on 16 vCPUs (AMD EPYC).", "r²SCAN single point with density of states (4 atoms, 2,662 k-points, spin-polarised): 22 s on 4 vCPUs (AMD EPYC).", "r²SCAN+SOC single point with density of states (4 atoms, 2,662 k-points): 94 s on 16 vCPUs (AMD EPYC).", "Together these used 49 vCPU-minutes."]}}